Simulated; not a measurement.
{"formula": "CsYSe4", "space_group": "P4/nbm", "property": "Bader charges", "method": {"name": "r²SCAN+rVV10, with Bader's analysis of the density", "program": "our DFT code", "known_error": "In our tests on over 100 crystals, our DFT code's and VASP's mean charges of an element differed by 0.01 e in the median, and by about 0.3 e at most, in perchlorates, where our DFT code's match a calculation with all the electrons."}, "notes": ["A Bader charge is not an oxidation state: in a salt it's usually smaller, and in an alloy it also counts how the atoms share the space.", "Our own script averages the atoms' charges, and gives any maximum of the density on a bond between two like atoms of a non-metal or metalloid to those atoms."], "caution": "The crystal's structure or ground state is in some doubt; see the notes after the results.", "structure": {"origin_choice": 2, "cell": {"a": 6.27, "c": 8.908}, "sites": [["Cs", "2a", 0.25, 0.25, 0], ["Y", "2b", 0.25, 0.25, 0.5], ["Se", "8m", 0.1146, 0.8854, 0.309]], "relaxed_in": "r²SCAN+rVV10", "starting_structure": "a calculated one, made by putting other elements into a structure from the Materials Project or the Crystallography Open Database and relaxing it with the learned potential PET-OMat"}, "values": {"mean_charges_e": {"Cs": 0.79, "Y": 1.93, "Se": -0.68}, "mean_basin_volumes_Å3": {"Cs": 38.5, "Y": 15.0, "Se": 30.1}}, "ground_state": {"method": "r²SCAN+rVV10", "program": "our DFT code", "energy_above_hull_meV_per_atom": 0, "magnetic_order": "none"}, "notes_on_the_results": {"notes": ["The remaining notes are on the crystal's structure and ground state.", "At its size, the gap in r²SCAN+rVV10 is typically 20 to 40% too narrow, by our tests, and can be under half the real one."]}, "run_times": {"this_property": ["Our DFT code, r²SCAN+rVV10 single point with Bader charges (12 atoms, 108 k-points): 33 s on 4 vCPUs (Intel Xeon)."]}}